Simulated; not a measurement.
{"series": "Reduction of M(V) with only water's ligands, at a net charge of +2, to M(IV), with no proton", "what_changes": "the element M", "about": "These values are gathered from the members' own records, and the series may have further members that aren't given here. A pair of members is compared in the methods that have both. The methods disagree on it if two put it in opposite orders, each by more than any stated margin, and it's otherwise too close to tell if one is within that margin. Signs are counted likewise. A percentage is null where the mean size is within the margin. Agreement between methods doesn't show that they're right.", "quantities": [{"quantity": "standard potential against the hydrogen electrode, in V, with 12 outer waters", "methods_and_checks": ["Single points in def2-TZVPD and SMD water, with any CCSD(T) in a local approximation (DLPNO) and near its basis limit, on B3LYP-D4's structures and vibrations of the lowest forms that a learned potential proposed, at 25 °C. Any CCSD(T) has ωB97M-V's outer waters. All methods share their arrangements, which scatter by about 6 kJ/mol a solute, so small differences between members may be chance. Against 76 potentials that were measured, or follow from measured constants, ωB97M-V's values with 12 outer waters were 0.20 V off on average (34% of their mean size), with a mean error of +0.12. The other methods' average misses were: PBE0-D3(BJ) 0.19, r²SCAN-D4 0.31, CCSD(T) 0.08 (on 12). Between like-charged cases that differ only in the ion or the ligand, the 104 changes were off by 35% of their measured mean size, and 96% of the 83 of 0.2 V or more had the right sign. Within one oxidation state, the 46 changes were off by 14% of their measured mean size, and 100% of the 35 of 0.2 V or more had the right sign. The check of ωB97M-V, whose marks were 0.3 V, 50% and 85%, was passed."], "members": [{"member": "V", "note": "[VO(OH)(H₂O)₄]²⁺ + e⁻ ⇌ [VO(OH)(H₂O)₄]⁺.", "ωB97M-V": 1.33, "PBE0-D3(BJ)": 1.23, "r²SCAN-D4": 0.63}, {"member": "Mo", "note": "[MoO(OH)(H₂O)₄]²⁺ + e⁻ ⇌ [Mo(OH)₃(H₂O)₃]⁺.", "ωB97M-V": 0.0, "PBE0-D3(BJ)": 0.01, "r²SCAN-D4": -0.25}, {"member": "W", "note": "[WO(OH)(H₂O)₄]²⁺ + e⁻ ⇌ [W(OH)₃(H₂O)₃]⁺.", "ωB97M-V": -0.72, "PBE0-D3(BJ)": -0.74, "r²SCAN-D4": -0.94}], "agreement": {"margin": 0.05, "all methods": {"on_each_member's_sign": {"agree": 2, "disagree": 0, "too_close_to_tell": 1}, "on_each_pair's_order": {"agree": 3, "disagree": 0}}, "PBE0-D3(BJ) against ωB97M-V": {"on_each_member's_sign": {"agree": 2, "disagree": 0, "too_close_to_tell": 1}, "on_each_pair's_order": {"agree": 3, "disagree": 0}, "mean_difference": -0.0367, "mean_absolute_difference_as_percent_of_the_mean_size": 6.3, "mean_absolute_difference_in_changes_between_members_as_percent_of_their_mean_size": 5.4}, "r²SCAN-D4 against ωB97M-V": {"on_each_member's_sign": {"agree": 2, "disagree": 0, "too_close_to_tell": 1}, "on_each_pair's_order": {"agree": 3, "disagree": 0}, "mean_difference": -0.39, "mean_absolute_difference_as_percent_of_the_mean_size": 57.1, "mean_absolute_difference_in_changes_between_members_as_percent_of_their_mean_size": 23.4}}}, {"quantity": "standard potential against the hydrogen electrode, in V, with no outer waters", "methods_and_checks": ["Single points in def2-TZVPD and SMD water, with any CCSD(T) in a local approximation (DLPNO) and near its basis limit, on B3LYP-D4's structures and vibrations of the lowest forms that a learned potential proposed, at 25 °C. Each species' form was chosen by ωB97M-V, allowing for outer waters, and so needn't be its lowest without them, or in another method. Against 76 potentials that were measured, or follow from measured constants, ωB97M-V's values with no outer waters were 0.47 V off on average (83% of their mean size), with a mean error of +0.43. The other methods' average misses were: PBE0-D3(BJ) 0.36, r²SCAN-D4 0.27, LC-ωPBE-D3(BJ) 0.44, CCSD(T) 0.29 (on 12). Between like-charged cases that differ only in the ion or the ligand, the 104 changes were off by 29% of their measured mean size, and 99% of the 83 of 0.2 V or more had the right sign. Within one oxidation state, the 46 changes were off by 18% of their measured mean size, and 100% of the 35 of 0.2 V or more had the right sign. The check of ωB97M-V, whose marks were 0.3 V, 50% and 85%, was missed."], "members": [{"member": "V", "note": "[VO(OH)(H₂O)₄]²⁺ + e⁻ ⇌ [VO(OH)(H₂O)₄]⁺.", "ωB97M-V": 1.91, "PBE0-D3(BJ)": 1.63, "r²SCAN-D4": 1.12, "LC-ωPBE-D3(BJ)": 1.74}, {"member": "Mo", "note": "[MoO(OH)(H₂O)₄]²⁺ + e⁻ ⇌ [Mo(OH)₃(H₂O)₃]⁺.", "ωB97M-V": 0.42, "PBE0-D3(BJ)": 0.22, "r²SCAN-D4": 0.04, "LC-ωPBE-D3(BJ)": 0.31}, {"member": "W", "note": "[WO(OH)(H₂O)₄]²⁺ + e⁻ ⇌ [W(OH)₃(H₂O)₃]⁺.", "ωB97M-V": -0.12, "PBE0-D3(BJ)": -0.3, "r²SCAN-D4": -0.45, "LC-ωPBE-D3(BJ)": -0.22}], "agreement": {"margin": 0.05, "all methods": {"on_each_member's_sign": {"agree": 2, "disagree": 0, "too_close_to_tell": 1}, "on_each_pair's_order": {"agree": 3, "disagree": 0}}, "PBE0-D3(BJ) against ωB97M-V": {"on_each_member's_sign": {"agree": 3, "disagree": 0}, "on_each_pair's_order": {"agree": 3, "disagree": 0}, "mean_difference": -0.22, "mean_absolute_difference_as_percent_of_the_mean_size": 26.9, "mean_absolute_difference_in_changes_between_members_as_percent_of_their_mean_size": 4.9}, "r²SCAN-D4 against ωB97M-V": {"on_each_member's_sign": {"agree": 2, "disagree": 0, "too_close_to_tell": 1}, "on_each_pair's_order": {"agree": 3, "disagree": 0}, "mean_difference": -0.5, "mean_absolute_difference_as_percent_of_the_mean_size": 61.2, "mean_absolute_difference_in_changes_between_members_as_percent_of_their_mean_size": 22.7}, "LC-ωPBE-D3(BJ) against ωB97M-V": {"on_each_member's_sign": {"agree": 3, "disagree": 0}, "on_each_pair's_order": {"agree": 3, "disagree": 0}, "mean_difference": -0.127, "mean_absolute_difference_as_percent_of_the_mean_size": 15.5, "mean_absolute_difference_in_changes_between_members_as_percent_of_their_mean_size": 3.4}}}]}